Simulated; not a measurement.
{"formula": "SrAu4Al", "space_group": "Cmcm", "property": "Bader charges", "method": {"name": "r²SCAN, with Bader's analysis of the density", "program": "our DFT code", "known_error": "In our tests on over 100 crystals, our DFT code's and VASP's mean charges of an element differed by 0.01 e in the median, and by about 0.3 e at most, in perchlorates, where our DFT code's match a calculation with all the electrons."}, "notes": ["Sites are numbered by element in the order of the structure's list, and are given only where an element's atoms differ by 0.05 e or more.", "A Bader charge is not an oxidation state: in a salt it's usually smaller, and in an alloy it also counts how the atoms share the space.", "Our own script averages the atoms' charges, and gives any maximum of the density on a bond between two like atoms of a non-metal or metalloid to those atoms.", "Electrons between the atoms, as in an electride, count as an atom's unless the density has a maximum there.", "The values leave out spin–orbit coupling."], "values": {"mean_charges_e": {"Sr": 1.44, "Au": -0.83, "Al": 1.88}, "charges_of_unlike_sites_e": {"Au1": -0.44, "Au2": -0.62, "Au3": -1.13}, "mean_basin_volumes_Å3": {"Sr": 17.2, "Au": 24.7, "Al": 7.2}}, "structure": {"cell": {"a": 4.362, "b": 16.646, "c": 6.794}, "sites": [["Sr", "4c", 0, 0.3906, 0.25], ["Au", "4a", 0, 0, 0], ["Au", "4c", 0, 0.5774, 0.25], ["Au", "8f", 0, 0.1769, 0.0458], ["Al", "4c", 0, 0.7314, 0.25]], "relaxed_in": "r²SCAN", "starting_structure": "a calculated one from the Alexandria database"}, "ground_state": {"method": "r²SCAN", "program": "our DFT code", "energy_above_hull_meV_per_atom": 93, "magnetic_order": "none"}, "run_times": {"this_property": ["Our DFT code, r²SCAN single point with Bader charges (12 atoms, 360 k-points): 27 s on 16 vCPUs (Intel Xeon)."]}}